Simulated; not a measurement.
{"formula": "CaAgCoF6", "space_group": "Cc", "property": "relaxed structure and formation energy", "method": {"name": "r²SCAN+U (U = 2.3 eV on Co)", "program": "dft", "known_error": "On oxides and halides with a U in our tests, it missed measured formation enthalpies by 0.03 eV per atom and volumes by 1% on average. Its competing phases and elements may have used any of our builds. Put on one zero, their energies agreed within 0.13 meV per atom in nine of ten, but about one magnetic run in fifty ended in another state."}, "notes": ["A learned potential took the relaxation's first steps, and DFT finished it. No distortion of lower symmetry was looked for, except any that an order of spins or orbitals brings, so the crystal may be unstable against one.", "The hull is built from a list of measured and predicted phases of these elements, in the same method. Most of those were relaxed by a learned potential and then loosely by DFT, which in a few left the potential's cell as it was.", "The energies of the metals with a U, and of O₂, F₂ and Cl₂, each have a shift that is fitted to measured formation enthalpies.", "In our tests on fluorides of Cr and Co, the method favoured the metal's higher valence by about 0.2 eV per metal atom, which bears on the energy above the hull.", "A label such as F1 counts that element's sites, in the structure's order.", "The crystal's structure is within 0.1 Å of space group P-31c.", "The formation energy is relative to fcc Ag, fcc Ca, Co's fitted energy and F₂'s fitted energy.", "Our list of phases has no other structure of this formula, so none was compared.", "In our tests on five chlorides and bromides, the gap in r²SCAN with a U was up to 1.5 eV too narrow. We have tested no fluoride, whose gap may be several eV too narrow.", "r²SCAN+U can choose the wrong magnetic order, or give one to a crystal that really has none.", "With a U, an order of the d orbitals can distort a crystal far more than it really does."], "caution": "Some of these results are doubtful; see the notes after them.", "structure": {"cell": {"a": 5.689, "b": 9.86, "c": 9.174, "beta": 90.19}, "sites": [["Ag", "4a", 0, 0.0006, 0], ["Ca", "4a", 0.0036, 0.3358, 0.7499], ["Co", "4a", 0.0014, 0.3318, 0.2495], ["F", "4a", 0.1364, 0.4783, 0.1337], ["F", "4a", 0.1504, 0.1914, 0.1375], ["F", "4a", 0.2174, 0.1724, 0.6364], ["F", "4a", 0.2861, 0.327, 0.3617], ["F", "4a", 0.3503, 0.3092, 0.8657], ["F", "4a", 0.3631, 0.0244, 0.8618]], "relaxed_in": "r²SCAN+U (U = 2.3 eV on Co)", "before_relaxation": {"source": "a calculated one from the Alexandria database", "space_group": "P-31c", "cell": {"a": 5.628, "c": 9.596}, "sites": [["Ag", "2b", 0, 0, 0], ["Ca", "2c", "1/3", "2/3", 0.25], ["Co", "2d", "2/3", "1/3", 0.25], ["F", "12i", 0.0537, 0.393, 0.6401]]}}, "values": {"formation_energy_eV_per_atom": -2.593, "energy_above_hull_meV_per_atom": 69, "band_gap_eV": 0.78, "gap_is_direct": false, "least_direct_gap_eV": 0.8, "density_g_per_cm3": 4.14, "volume_Å3_per_atom": 14.29, "magnetic_order": "antiferromagnetic", "kind_of_order_is_decided_in_this_method": true, "net_moment_μB_per_formula_unit": 0.0, "dimensions_of_bonding": 3, "is_polar": false, "nearest_neighbours_Å": {"Co–F": 1.92, "Ca–F": 2.25, "Ag–F": 2.41}, "neighbours": {"Ag": "6 F at 2.41 to 2.45 Å [AgF₆ octahedron, angles 83 to 96°]", "Ca": "6 F (2 at 2.25 and 4 at 2.27 Å)", "Co": "6 F (4 at 1.92 and 2 at 1.95 Å) [CoF₆ octahedron, angles 84 to 94°]", "F1, F2, F3, F4, F5 and F6": "1 Co at 1.92 to 1.95 Å, 1 Ca at 2.25 to 2.27 Å and 1 Ag at 2.41 to 2.45 Å"}, "shortest_distances_of_other_pairs_Å": {"Ca–Co": 3.28, "Ag–Ca": 3.98, "Ag–Co": 3.99}, "lowest_mixture_of_other_formulas": [{"formula": "CaAgF4", "space_group": "I4/mcm", "share_of_atoms": 0.667, "formation_energy_eV_per_atom": -2.812, "structure_is_by_analogy": true}, {"formula": "CoF2", "space_group": "P4_2/mnm", "share_of_atoms": 0.333, "formation_energy_eV_per_atom": -2.363, "structure_is_from": "the Materials Project"}], "energy_above_that_mixture_meV_per_atom": 69}, "notes_on_the_results": {"notes": ["The crystal's relaxation began in space group P-31c with 18 atoms in the primitive cell, and didn't keep that symmetry.", "Through its 6 F, Ag shares corners with 6 Ca and 6 Co. Through its 6 F, Ca shares edges with 3 Co, and corners with 6 Ag. Through its 6 F, Co shares edges with 3 Ca, and corners with 6 Ag.", "Occupations of the d shells' natural orbitals, out of 1 for each spin, with U = 2.3 eV on Co: Co, majority 1.00 × 3, 0.99 × 2 and minority 1.00, 0.28, 0.26, 0.12, 0.11.", "The electrons with a U may settle in several states, and this is the lowest that a search found in this cell. The orbitals with a U have less symmetry than the starting structure, and the atoms were free to follow.", "The band gap is indirect, from a point near k = (0.33, 1, −0.28) to the zone-boundary point k = (0, 1, 0.5). The least direct gap lies at a point near k = (0.31, 0.92, −0.31). Here k is in the reciprocal axes of the conventional cell."]}, "run_times": {"relaxation_and_ground_state": ["The learned potential PET-OMat, first guess at the structure, which DFT may not use (18 atoms): 12 s on 4 vCPUs (AMD EPYC).", "r²SCAN+U single point (18 atoms, 48 k-points, spin-polarised): 56 s on 4 vCPUs (Intel Xeon).", "r²SCAN+U search for the lowest filling of the orbitals, 3 runs (18 atoms, 12 k-points, spin-polarised, light settings): 4.5 to 11 min each on 4 vCPUs (Intel Xeon), summing to 23 min.", "r²SCAN+U single point, 10 runs (18 atoms): from 14 s (24 k-points, light settings) to 99 s (24 k-points, spin-polarised, light settings) on 4 vCPUs (Intel Xeon), summing to 9.9 min.", "r²SCAN+U single point, 14 runs (spin-polarised, light settings): from 21 s (18 atoms, 60 k-points) to 5.4 min (36 atoms, 40 k-points) on 16 vCPUs (Intel Xeon), summing to 31 min.", "r²SCAN+U relaxation, 7 runs (18 atoms): from 21 s (45 k-points, spin-polarised, 4 steps) to 5.3 min (60 k-points, spin-polarised, 12 steps) on 16 vCPUs, summing to 15 min.", "r²SCAN+U single point with band energies, 3 runs (18 atoms, 160 k-points, spin-polarised): from 63 s (bands at 15 k-points) to 2.3 min (bands at 251 k-points) on 16 vCPUs (Intel Xeon), summing to 4.5 min.", "Together these used 16 vCPU-hours."]}}